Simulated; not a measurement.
{"formula": "Hf5Zr2N2", "space_group": "C2/m", "property": "electric field gradients and quadrupole couplings", "method": {"name": "r²SCAN", "program": "dft", "known_error": "In our tests on 74 crystals, 83 quadrupole couplings of various elements lay typically 10% from the measured ones, and within 25% four times in five, though small ones can be far off."}, "notes": ["The gradients are for atoms at rest. Vzz is the tensor's principal value of largest size. A coupling is the size of eQVzz/h, for the isotope's tabulated quadrupole moment Q (Stone, IAEA, INDC(NDS)-0833, 2021). A site's number counts its element's sites in the structure's order.", "Spin–orbit coupling is left out, which can move the gradients at and beside Hf. In our tests it moved some heavy elements' by next to nothing, and Bi's in Bi₂Se₃ by over half."], "caution": "Some of these results are doubtful; see the notes after them.", "structure": {"cell": {"a": 10.265, "b": 4.438, "c": 7.252, "beta": 98.11}, "sites": [["Hf", "2a", 0, 0, 0], ["Hf", "4i", 0.1414, 0, 0.4185], ["Hf", "4i", 0.2836, 0, 0.8657], ["Zr", "4i", 0.4213, 0, 0.2953], ["N", "4i", 0.2091, 0, 0.1398]], "relaxed_in": "r²SCAN", "starting_structure": "a calculated one from the Alexandria database"}, "values": {"sites": {"Hf1": {"Vzz_1e21_V_per_m2": -22.7, "asymmetry": 0.46, "isotope": "177Hf", "quadrupole_coupling_size_MHz": 1847, "highest_NQR_line_MHz": 387}, "Hf2": {"Vzz_1e21_V_per_m2": -12.9, "asymmetry": 0.37, "isotope": "177Hf", "quadrupole_coupling_size_MHz": 1055, "highest_NQR_line_MHz": 223}, "Hf3": {"Vzz_1e21_V_per_m2": -22.5, "asymmetry": 0.73, "isotope": "177Hf", "quadrupole_coupling_size_MHz": 1831, "highest_NQR_line_MHz": 370}, "Zr": {"Vzz_1e21_V_per_m2": -4.41, "asymmetry": 0.3, "isotope": "91Zr", "quadrupole_coupling_size_MHz": 18.8, "highest_NQR_line_MHz": 5.54}, "N": {"Vzz_1e21_V_per_m2": 0.34, "asymmetry": 0.62, "Vzz_axis": "towards a neighbouring Hf", "isotope": "14N", "quadrupole_coupling_size_MHz": 0.166, "highest_NQR_line_MHz": 0.151}}}, "ground_state": {"method": "r²SCAN", "program": "dft", "energy_above_hull_meV_per_atom": 99, "magnetic_order": "none"}, "notes_on_the_results": {"notes": ["By Löwdin's projections, N's p orbital along the axis of Vzz holds 1.40 electrons, and the two across it 1.41 each on average. These counts move charge from anions to cations, so they compare only between sites with like neighbours, and to about 0.03 electron. In our tests an imbalance of under 0.2 electron followed the gradient poorly.", "At Hf1, Hf2, Hf3 and Zr, a coarser mesh of k-points may change the gradient by up to a quarter, or by 0.04 × 10²¹ V/m² where it is small."]}, "run_times": {"this_property": ["r²SCAN single point with electric field gradients, 2 runs (9 atoms): 26 s (1,350 k-points) and 44 s (2,688 k-points) on 16 vCPUs (AMD EPYC).", "r²SCAN single point (9 atoms, 576 k-points): 21 s on 16 vCPUs (AMD EPYC).", "Together these used 24 vCPU-minutes."]}}